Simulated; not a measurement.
{"formula": "V2CoPd", "space_group": "P4/mmm", "property": "electric field gradients and quadrupole couplings", "method": {"name": "r²SCAN", "program": "our DFT code", "known_error": "In our tests on 74 crystals, none a known magnet or with a U, 83 quadrupole couplings lay typically 10% from the measured ones, but small ones can be far off, and in four salts with nearly degenerate d orbitals Fe's Mössbauer splittings were mostly 1.6 to 3 times too large."}, "notes": ["The gradients are for atoms at rest. Vzz is the tensor's principal value of largest size. A coupling is the size of eQVzz/h, for the isotope's tabulated quadrupole moment Q (Stone, IAEA, INDC(NDS)-0833, 2021).", "The gradient at Pd is what is left of large parts that cancel. In our repeats of gradients over 0.3 × 10²¹ V/m² that passed our other checks, our DFT code's and VASP's sizes differed by over a quarter at 3 of 36 sites of Pd and 12 of 55 of Pt.", "The gradients are those of the magnetic state, whose order, uneven filling of the orbitals or slight distortion can give a site a gradient or an asymmetry that the structure's symmetry forbids. Where it makes a site's atoms differ, the largest is given. An NQR line leaves out the hyperfine field of that order, which would split it.", "The remaining notes are on the crystal's structure and ground state.", "r²SCAN puts the magnetic metals Cr, Fe and Co too low in energy beside many of their compounds, so one that has been made can seem unstable, most of all where that element is among its competing phases.", "r²SCAN can give a metal moments that are too large, or that the real one lacks, and can choose the wrong order."], "caution": "Some of these results are doubtful; see the notes after them.", "values": {"sites": {"V": {"Vzz_1e21_V_per_m2": 2.31, "asymmetry": 0.02, "Vzz_axis": "along c", "isotope": "51V", "quadrupole_coupling_size_MHz": 2.9, "highest_NQR_line_MHz": 0.621}, "Co": {"Vzz_1e21_V_per_m2": -1.46, "asymmetry": 0.99, "isotope": "59Co", "quadrupole_coupling_size_MHz": 14.8, "highest_NQR_line_MHz": 2.83}, "Pd": {"Vzz_1e21_V_per_m2": 3.94, "asymmetry": 0.13, "isotope": "105Pd", "quadrupole_coupling_size_MHz": 62.8, "highest_NQR_line_MHz": 18.8}}}, "structure": {"cell": {"a": 2.661, "c": 7.311}, "sites": [["V", "2g", 0, 0, 0.2288], ["Co", "1c", 0.5, 0.5, 0], ["Pd", "1d", 0.5, 0.5, 0.5]], "relaxed_in": "r²SCAN", "starting_structure": "a calculated one from the Alexandria database"}, "ground_state": {"method": "r²SCAN", "program": "our DFT code", "energy_above_hull_meV_per_atom": 67, "magnetic_order": "antiferromagnetic"}, "notes_on_the_results": {"notes": ["By Löwdin's projections, V's d orbitals hold 3.95 electrons, and dxy + dx²−y² − (dxz + dyz)/2 − dz² is +0.25, with z along the axis of Vzz. These counts move charge from anions to cations, so they compare only between sites with like neighbours, and to about 0.03 electron. A positive imbalance makes Vzz more positive, but uneven p orbitals, which aren't counted, often outweigh it.", "At Co and Pd, a coarser mesh of k-points may change the gradient by up to a quarter, or by 0.04 × 10²¹ V/m² where it is small.", "Where the asymmetry is near 1, Vzz's sign and axis say little.", "The remaining notes are on the crystal's structure and ground state.", "In its magnetic order, a distortion strains the crystal by up to 0.6%, which is averaged out in the structure that is given."]}, "run_times": {"this_property": ["Our DFT code, r²SCAN single point with electric field gradients, 2 runs (8 atoms, spin-polarised): 59 s (1,728 k-points) and 1.8 min (3,840 k-points) on 16 vCPUs (Intel Xeon).", "Our DFT code, r²SCAN single point (8 atoms, 2,028 k-points, spin-polarised): 77 s on 16 vCPUs (Intel Xeon).", "Together these used 65 vCPU-minutes."]}}